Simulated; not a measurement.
{"formula": "Mg2Cd2TeSe3", "space_group": "C2", "property": "point defect", "of": {"defect": "Se vacancy", "site": ["Se", "4c", 0.25, 0.2359, 0.2595]}, "method": {"name": "HSE06 supercell at one k-point, with the atoms held where r²SCAN+rVV10 left them after a search in PBEsol, and corrected for its size", "program": "VASP 6.6.1, with our DFT code for the band gap and the permittivities, and pydefect 0.10.1 for the correction", "known_error": "Seven anion vacancies' levels were 0.5 eV from measured ones on average."}, "notes": ["The remaining notes are on the crystal's structure and ground state.", "The gap in r²SCAN+rVV10 is typically 20 to 30% too narrow, by our tests.", "With spin–orbit coupling a gap in r²SCAN+rVV10 is usually too narrow, so it needn't be nearer the real one than the gap without."], "caution": "Some of these results are doubtful; see the notes after them.", "structure": {"cell": {"a": 13.672, "b": 6.128, "c": 6.129, "beta": 116.44}, "sites": [["Mg", "4c", 0.132, 0, 0.3975], ["Cd", "4c", 0.128, 0.4753, 0.8691], ["Te", "2a", 0, 0.7496, 0], ["Se", "2b", 0, 0.2245, 0.5], ["Se", "4c", 0.25, 0.2359, 0.2595]], "relaxed_in": "r²SCAN+rVV10", "starting_structure": "a calculated one from the Open Quantum Materials Database"}, "values": {"host_band_gap_eV": 2.38, "stable_charges": [2, 0], "further_charges_may_be_stable": true, "transition_levels": [{"charges": "+2/0", "above_valence_band_eV": 1.42, "below_conduction_band_eV": 0.96}]}, "ground_state": {"method": "r²SCAN+rVV10", "program": "our DFT code", "energy_above_hull_meV_per_atom": 49, "magnetic_order": "none"}, "notes_on_the_results": {"notes": ["Charges from +2 to 0 were calculated, in a supercell of 48 atoms whose images lie 11.5 Å apart. There, at one mean-value k-point, away from Γ, VASP relaxed eight defect structures with PBEsol, and then, with r²SCAN+rVV10, the best at each charge that the defect held. A relaxation stops, often at its first step in the second functional, once it is predicted to gain under 4 meV more in the first or 8 meV in the second, and that gain is counted. One that runs out of steps may have up to 50 meV left. The size correction (after Kumagai and Oba) uses a static permittivity of 8.2 to 8.3 by axis. Of two sites it is on the one that is lowest at a charge of +2, by 0.25 eV in PBEsol. Its other charges were started only there, and on another site its levels may differ.", "VASP then ran HSE06 on four of the defect's structures and on the perfect cell, with the atoms held. Those are the states that were stable in r²SCAN or might become so, and the hybrid hasn't tested any other charge. The valence-band top is the perfect cell's highest level, moved by r²SCAN's step from its k-point to the true top, and the gap of 2.4 eV is HSE06's by our DFT code. These values leave out spin–orbit coupling, which narrows the ground state's gap by 0.15 eV.", "As the Fermi level rises through the gap, the defect's charge seems to go from +2 to 0. (+2/0) lies 1.42 eV above the valence-band top and 0.96 eV below the conduction-band bottom. It takes more than one electron at once (negative U), and there the charge +1 lies 0.46 eV higher. No negative state was found to be stable in the gap.", "Counting from the valence-band top, the study from r²SCAN+rVV10's energies, in the same gap, has (+2/0) at 1.23 eV.", "At a charge of +2, its 2 nearest Mg (at first 2.57 Å away) move about 0.75 Å outwards, and its 2 nearest Cd (at first 2.67 Å away) move about 0.75 Å outwards. At a charge of 0, its 2 nearest Mg (at first 2.57 Å away) move about 0.15 Å outwards, and its 2 nearest Cd (at first 2.67 Å away) move about 0.75 Å inwards.", "No run was made at a negative charge, since the search stops where PBEsol shows no level of the defect's own for more electrons, so such a state isn't ruled out.", "The study in r²SCAN has these doubts, which the hybrid hasn't tested. A separate search, for the crystal's doping limits, found this defect lower, with a formation energy at the valence-band top of 4.25 eV at a charge of −1, though perhaps on another site. So a stable charge or a level may be missing or wrong here."]}, "run_times": {"this_property": ["Our DFT code, r²SCAN single point, 2 runs (8 atoms): 8 s (36 k-points) and 30 s (200 k-points) on 4 vCPUs.", "Our DFT code, r²SCAN single point with band energies (8 atoms, 36 k-points, bands at 106 k-points): 9 s on 16 vCPUs (AMD EPYC).", "Our DFT code, r²SCAN single point with band energies, 2 runs (8 atoms): 8 s (75 k-points, bands at 4 k-points) and 13 s (36 k-points, bands at 5 k-points) on 4 vCPUs.", "Our DFT code, HSE06 single point (8 atoms, 48 k-points): 44 s on 16 vCPUs (AMD EPYC).", "Our DFT code, r²SCAN DFPT Γ-point phonons, permittivity and Born charges with their ground state (8 atoms, 72 k-points, 7×7×7 k-mesh for the density and further k-points of its own for the field's response): 2.6 min on 16 vCPUs (AMD EPYC).", "pydefect, finite-size charge corrections, 13 runs: 2 to 3 s each on 4 vCPUs (AMD EPYC), summing to 32 s.", "Its runs, timed or not, include those on the perfect crystal, and the semilocal search for the defect's structures."]}}